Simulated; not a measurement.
{"formula": "Ni3Pd", "space_group": "Pm-3m", "property": "plasma frequency and Fermi velocity", "method": {"name": "r²SCAN", "program": "The DFT code and BoltzTraP2 26.3.1", "known_error": "In our tests on 28 metals, its plasma frequencies missed the measured ones by 13% in the median and were mostly too high, most of all in the magnets Fe and FeSn, at 1.7 and 2.6 times the measured."}, "notes": ["BoltzTraP2 interpolated the bands from 385 irreducible k-points. The sums over the Fermi surface are at 300 K, without spin–orbit coupling. The plasma frequency is Drude's, unscreened. All electrons are taken to have one mean free path λ, which isn't calculated. Correlations that make electrons heavier are left out.", "These are the figures of the magnetic order that is given, and can change much with that order.", "The remaining notes are on the crystal's structure and ground state.", "r²SCAN can give a metal moments that are too large, or that the real one lacks, and can choose the wrong order."], "structure": {"cell": {"a": 3.608}, "sites": [["Ni", "3c", 0, 0.5, 0.5], ["Pd", "1a", 0, 0, 0]], "relaxed_in": "r²SCAN", "starting_structure": "a calculated one from the Alexandria database"}, "values": {"plasma_frequency_eV": 7.06, "rms_fermi_velocity_1e5_m_per_s": 4.3, "resistivity_times_mean_free_path_1e-16_ohm_m2": 5.54, "spin_polarisation_of_current_percent": 26}, "ground_state": {"method": "r²SCAN", "program": "dft", "energy_above_hull_meV_per_atom": 44, "magnetic_order": "ferromagnetic"}, "notes_on_the_results": {"notes": ["The mean plasma frequency is 5.59 eV for the majority spin and 4.31 eV for the minority spin, which add in squares. In these sums the two spins have 0.14 and 1.07 states per eV and atom, with root-mean-square velocities of 10.1 and 2.79 × 10⁵ m/s. With one relaxation time, the current's spin polarisation is 26%, in favour of the majority spin."]}, "run_times": {"this_property": ["r²SCAN single point with band energies, 5 runs (4 atoms, 4,394 k-points, spin-polarised): from 13 s (bands at 70 k-points) to 26 s (bands at 320 k-points) on 4 vCPUs (AMD EPYC), summing to 1.8 min.", "BoltzTraP2, band interpolation and Boltzmann transport, 3 runs (4 atoms, 16 bands): from 37 s (70 irreducible k-points) to 37 s (385 irreducible k-points) on 4 vCPUs (Intel Xeon), summing to 1.9 min.", "Together these used 15 vCPU-minutes."]}}